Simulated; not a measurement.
{"formula": "C4H6N14Ni", "space_group": "P-1", "property": "band gap", "method": {"name": "HSE06, without phonons or spin–orbit coupling", "program": "dft", "known_error": "In our tests on 44 magnetic insulators of 3d metals, HSE06 missed the measured gap, mostly an edge of absorption, by 0.7 eV on average, and was usually too wide."}, "notes": ["The least direct gap is taken within one spin.", "HSE06's band edges were sought on its k-mesh, at points where the ground state's bands lie at or near their edges, and where its own levels pointed to a narrower gap. So a place that symmetry doesn't fix is usually taken from those bands, and is only rough.", "HSE06 can open a false gap in a magnetic chalcogenide, pnictide or intermetallic compound of V, Cr, Fe, Co or Ni that is really a metal, or make a real gap far too wide: in one of our tests three times the measured one.", "Excitations within a partly filled d shell can absorb light far below this gap.", "Coordinates of k are in the reciprocal axes of the conventional cell.", "The remaining notes are on the crystal's structure and ground state.", "r²SCAN makes azides too stable beside N₂. So an azide can seem stable though the real one would release energy by giving off N₂.", "r²SCAN+rVV10 can choose the wrong magnetic order, or give one to a crystal that really has none."], "caution": "The crystal's structure or ground state is in some doubt; see the notes after the results.", "values": {"band_gap_eV": 4.06, "gap_type": "between opposite spins", "valence_top_at": "zone-boundary point k = (0.5, 0.5, 0.5)", "conduction_bottom_at": "near k = (0.14, −0.17, 0.31)", "least_direct_gap_eV": 4.42, "least_direct_gap_at": "zone-boundary point k = (0.5, 0.5, 0.5)"}, "structure": {"cell": {"a": 6.519, "b": 8.875, "c": 9.25, "alpha": 75.61, "beta": 87.78, "gamma": 70.41}, "sites": [["Ni", "1a", 0, 0, 0], ["Ni", "1f", 0.5, 0, 0.5], ["C", "2i", 0.0176, 0.2259, 0.4282], ["C", "2i", 0.2228, 0.2474, 0.8751], ["C", "2i", 0.3238, 0.5264, 0.6579], ["C", "2i", 0.3872, 0.4763, 0.8237], ["N", "2i", 0.0521, 0.4681, 0.3547], ["N", "2i", 0.0916, 0.6136, 0.6248], ["N", "2i", 0.1272, 0.2644, 0.0964], ["N", "2i", 0.1115, 0.8906, 0.2217], ["N", "2i", 0.1273, 0.1835, 0.9905], ["N", "2i", 0.2181, 0.3747, 0.0486], ["N", "2i", 0.2257, 0.207, 0.44], ["N", "2i", 0.2415, 0.3595, 0.3933], ["N", "2i", 0.2636, 0.8904, 0.2854], ["N", "2i", 0.2782, 0.3663, 0.9094], ["N", "2i", 0.2959, 0.8659, 0.922], ["N", "2i", 0.3181, 0.881, 0.7931], ["N", "2i", 0.3363, 0.8895, 0.665], ["N", "2i", 0.419, 0.8803, 0.3527], ["H", "2i", 0.059, 0.8672, 0.55], ["H", "2i", 0.2525, 0.2107, 0.7716], ["H", "2i", 0.3428, 0.5828, 0.8715], ["H", "2i", 0.3681, 0.419, 0.611], ["H", "2i", 0.4106, 0.6088, 0.6026], ["H", "2i", 0.4364, 0.5861, 0.161]], "relaxed_in": "r²SCAN+rVV10", "starting_structure": "a measured one from the Crystallography Open Database"}, "ground_state": {"method": "r²SCAN+rVV10", "program": "dft", "energy_above_hull_meV_per_atom": 362, "band_gap_eV": 2.33, "magnetic_order": "ferromagnetic", "kind_of_order_is_decided_in_this_method": false}, "notes_on_the_results": {"notes": ["The valence top is in the majority spin, and the conduction bottom in the other.", "The remaining notes are on the crystal's structure and ground state.", "The magnetic order is undecided, since the lowest states are too close to rank with confidence."]}, "run_times": {"this_property": ["HSE06 single point with band energies (50 atoms, 18 k-points, bands at 9 k-points, spin-polarised): 2.1 min on 16 vCPUs (AMD EPYC)."]}}